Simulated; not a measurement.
{"formula": "PtCuAu", "space_group": "Cmcm", "property": "orbital make-up of the electronic states", "method": {"name": "r²SCAN, with Löwdin's projections of the states", "program": "our DFT code", "known_error": "In our tests on 61 crystals, our DFT code and VASP agreed within 0.05 eV on a centre and 1 point on a share nine times in ten, but another choice of orbitals often changes a share by 10 to 60% of itself, and typically moves a centre by 0.1 eV, or by 0.3 for an early metal's d and 0.7 for a metal's p."}, "notes": ["Our DFT code projects the states on free atoms' orbitals, made orthogonal by Löwdin's method, and our own script averages over energy, so counts and shares are approximate.", "A shell's centre is the mean energy of the middle 80% of its filled states, over all its element's atoms, and its marks are the means around their 10% and 90% points. Its count includes its share of the bonds, so a formally empty shell has one too.", "Energies are from the Fermi level, and states are counted down to −12 eV. A shell may have gaps between its marks, so its centre is a mean and needn't be a level. Weight in a distant band can pull a mark far out, and the centre too.", "Densities of states are of both spins, and are converged to about 5%, except beside narrow peaks and in dips. Those at the Fermi level are averaged over about 0.1 eV, so beside a steep edge they take in its tail.", "The rest of the states lies in shells that aren't named, such as most elements' outer s, or in no orbital, as between the atoms. Most metals' empty p shells aren't projected on, so their neighbours' counts and shares take in part of that weight.", "These states are calculated without spin–orbit coupling, which would split Au 5d and Pt 5d."], "values": {"filled_shells": {"Pt 5d": {"electrons_per_atom": 9.1, "centre_eV": -2.91, "lower_mark_eV": -5.8, "upper_mark_eV": -0.7}, "Cu 3d": {"electrons_per_atom": 9.8, "centre_eV": -2.35, "lower_mark_eV": -4.1, "upper_mark_eV": -1.2}, "Au 5d": {"electrons_per_atom": 9.7, "centre_eV": -4.6, "lower_mark_eV": -6.3, "upper_mark_eV": -1.9}}, "states_at_the_fermi_level_per_eV_per_atom": 0.42, "mean_states_per_eV_per_atom_in_ranges_from_the_fermi_level": {"−1.5 to 0 eV": 1.22, "−0.3 to 0 eV": 0.42, "0 to 0.3 eV": 0.4, "0 to 1.5 eV": 0.3}, "shares_at_the_fermi_level_percent": {"Pt 5d": 39, "Cu 3d": 13, "Au 5d": 11, "the rest": 37}, "states_at_the_fermi_level_per_eV_per_atom_of_its_element": {"Pt 5d": 0.5, "Cu 3d": 0.16, "Au 5d": 0.14}}, "structure": {"cell": {"a": 3.754, "b": 11.889, "c": 4}, "sites": [["Pt", "4c", 0, 0.2467, 0.25], ["Cu", "4c", 0, 0.589, 0.25], ["Au", "4c", 0, 0.9208, 0.25]], "relaxed_in": "r²SCAN", "starting_structure": "a calculated one from the Alexandria database"}, "ground_state": {"method": "r²SCAN", "program": "our DFT code", "energy_above_hull_meV_per_atom": 63, "magnetic_order": "none"}, "notes_on_the_results": {"notes": ["Within 1.5 eV of the Fermi level the density of states, per eV and atom and averaged over about 0.1 eV, is highest (1.84) at −1.40 eV. Within 1.5 eV of the Fermi level it is lowest (0.23) at +1.40 eV."]}, "run_times": {"this_property": ["Our DFT code, r²SCAN single point with density of states (6 atoms, 900 k-points, 5,184-point k-mesh for the density of states): 45 s on 16 vCPUs (Intel Xeon)."]}}